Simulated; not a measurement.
{"formula": "Sr3InO", "space_group": "P6_3/mmc", "property": "orbital make-up of the electronic states", "method": {"name": "r²SCAN+rVV10, with Löwdin's projections of the states", "program": "our DFT code", "known_error": "In our tests on 61 crystals, our DFT code and VASP agreed within 0.05 eV on a centre and 1 point on a share nine times in ten, but another choice of orbitals often changes a share by 10 to 60% of itself, and typically moves a centre by 0.1 eV, or by 0.3 for an early metal's d and 0.7 for a metal's p."}, "notes": ["Our DFT code projects the states on free atoms' orbitals, made orthogonal by Löwdin's method, and our own script averages over energy, so counts and shares are approximate.", "A shell's centre is the mean energy of the middle 80% of its filled states, over all its element's atoms, and its marks are the means around their 10% and 90% points. Its count includes its share of the bonds, so a formally empty shell has one too.", "What a shell has below the lowest energy that is counted, as in the 2s bands of N, O and F, is left out, so its count can be short.", "Energies are from the Fermi level, and states are counted down to −12 eV, or −17 for In 5s. A shell may have gaps between its marks, so its centre is a mean and needn't be a level. Weight in a distant band can pull a mark far out, and the centre too.", "Densities of states are of both spins, and are converged to about 5%, except beside narrow peaks and in dips. Those at the Fermi level are averaged over about 0.1 eV, so beside a steep edge they take in its tail.", "The rest of the states lies in shells that aren't named, such as most elements' outer s, or in no orbital, as between the atoms. Most metals' empty p shells aren't projected on, so their neighbours' counts and shares take in part of that weight.", "The empty d shell of Sr is projected on for the shares, and not for the counts.", "The d shell of Sr is wide enough to take in part of the neighbours' states, so its weight at the Fermi level can be too high.", "These states are calculated without spin–orbit coupling, which would split In 5p.", "The remaining notes are on the crystal's structure and ground state.", "r²SCAN+rVV10 can give a metal moments that are too large, or that the real one lacks, and can choose the wrong order."], "values": {"filled_shells": {"In 5s": {"electrons_per_atom": 1.6, "centre_eV": -4.91, "lower_mark_eV": -5.5, "upper_mark_eV": -3.6}, "In 5p": {"electrons_per_atom": 3.6, "centre_eV": -0.79, "lower_mark_eV": -1.6, "upper_mark_eV": -0.2}, "O 2p": {"electrons_per_atom": 5.4, "centre_eV": -4.23, "lower_mark_eV": -4.6, "upper_mark_eV": -3.6}}, "states_at_the_fermi_level_per_eV_per_atom": 0.41, "mean_states_per_eV_per_atom_in_ranges_from_the_fermi_level": {"−1.5 to 0 eV": 0.57, "−0.3 to 0 eV": 0.61, "0 to 0.3 eV": 0.36, "0 to 1.5 eV": 0.29}, "shares_at_the_fermi_level_percent": {"In 5p": 48, "Sr 4d": 43, "O 2p": 1, "In 5s": 1, "the rest": 7}, "states_at_the_fermi_level_per_eV_per_atom_of_its_element": {"Sr 4d": 0.29, "In 5s": 0.013, "In 5p": 0.96, "O 2p": 0.025}}, "structure": {"cell": {"a": 7.335, "c": 6.153}, "sites": [["Sr", "6h", 0.8407, 0.6814, 0.25], ["In", "2c", "1/3", "2/3", 0.25], ["O", "2a", 0, 0, 0]], "relaxed_in": "r²SCAN+rVV10", "starting_structure": "a calculated one from the Alexandria database"}, "ground_state": {"method": "r²SCAN+rVV10", "program": "our DFT code", "energy_above_hull_meV_per_atom": 21, "magnetic_order": "ferromagnetic"}, "notes_on_the_results": {"notes": ["Within 1.5 eV of the Fermi level the density of states, per eV and atom and averaged over about 0.1 eV, is highest (0.97) at the upper end of that range. Within 1.5 eV of the Fermi level it is lowest (0.015) at +0.85 eV.", "The remaining notes are on the crystal's structure and ground state.", "The crystal's relaxation began in space group C2/m with 10 atoms in the primitive cell, and ended within 0.03 Å of the higher symmetry of space group P6_3/mmc.", "The crystal lies 21 meV per atom above another structure of this formula, one from OQMD in space group Pm-3m."]}, "run_times": {"this_property": ["Our DFT code, r²SCAN+rVV10 single point with density of states, 2 runs (10 atoms, 6×6×6 k-mesh, 11×11×11 k-mesh for the density of states, spin-polarised): 1.7 to 2.1 min each on 16 vCPUs (AMD EPYC).", "Of these, the runs added for the analysis of the shells (methods run: r²SCAN+rVV10) used 33 vCPU-minutes.", "Of these, the runs added for the analysis of the Fermi level (methods run: r²SCAN+rVV10) used 28 vCPU-minutes.", "A calculation may also rest on runs that weren't added for it."]}}